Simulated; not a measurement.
{"formula": "Nb2AlC", "space_group": "P6_3/mmc", "property": "sound speeds, the Debye temperature, and rough estimates of the thermal conductivity", "method": {"name": "Christoffel's equation for sound, starting from the crystal as relaxed in r²SCAN+rVV10", "program": "dft", "run_in": "r²SCAN+rVV10", "by_quantity": ["Debye temperature, longitudinal speed of sound, transverse speed of sound: r²SCAN+rVV10, from the elastic constants"], "in_general": "The elastic constants, from strained cells in the ground state's own method, give the speeds and the Debye temperature. Cahill's model gives the conductivity of a glass, and Slack's formula a rough one for the crystal, with no scattering calculated and the anharmonicity guessed from Poisson's ratio. In our test on 51 measured crystals, with r²SCAN's elastic constants, Slack's was typically off by a factor of 2.6, either way. The ground state's own program gives the stresses. Our own scripts fit the elastic constants to them, and apply the published formulas."}, "structure": {"cell": {"a": 3.097, "c": 13.937}, "sites": [["Nb", "4f", "1/3", "2/3", 0.5896], ["Al", "2c", "1/3", "2/3", 0.25], ["C", "2a", 0, 0, 0]], "relaxed_in": "r²SCAN+rVV10", "starting_structure": "a calculated one from the Materials Project"}, "values": {"longitudinal_sound_speed_of_a_polycrystal_in_km/s": 7.37, "shear_sound_speed_of_a_polycrystal_in_km/s": 4.34, "Debye_mean_of_the_sound_speeds_in_km/s": 4.8, "highest_sound_speed_in_any_direction_in_km/s": 7.62, "lowest_sound_speed_in_any_direction_in_km/s": 3.92, "acoustic_impedance_of_a_polycrystal_in_MRayl": 47.5, "Debye_temperature_from_the_elastic_constants_in_K": 586, "least_lattice_thermal_conductivity_at_300_K_by_Cahill's_model_in_W/(m_K)": 1.21, "lattice_thermal_conductivity_at_300_K_by_Slack's_formula_in_W/(m_K)": null}, "notes_on_the_results": {"notes": ["Sound, from the elastic constants by the DFT code's r²SCAN+rVV10: in a polycrystal 7.37 km/s lengthwise and 4.34 in shear, from a bulk modulus of 188 GPa, a shear modulus of 122 GPa and a density of 6.45 g/cm³. Its acoustic impedance is 47.5 MRayl.", "The three waves' speeds in km/s are 7.17, 4.81 and 4.16 along a; 7.00, 4.81 and 4.81 along c. Over all directions they range from 3.92 to 7.62.", "Debye temperature: 586 K, from a mean speed of 4.80 km/s, which is over the single crystal's directions and weights the slowest waves most.", "Cahill's model gives 1.21 W/(m K) at 300 K for the conductivity that its lattice would have as a glass, which is roughly the least that it could have.", "In r²SCAN+rVV10 it is a metal, whose electrons carry and scatter heat, so Slack's estimate is left out."]}, "run_times": {"this_calculation": ["r²SCAN+rVV10 relaxation in a fixed cell for the elastic constants, 4 runs (8 atoms, 2,420 k-points): from 19 s (3 steps) to 93 s (5 steps) on 16 vCPUs, summing to 2.9 min."]}}